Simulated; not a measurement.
{"formula": "Sr5Mo2P7", "space_group": "P-1", "property": "effective masses", "method": {"name": "r²SCAN+rVV10 without spin–orbit coupling or phonons, as the bare bands' conductivity masses, averaged over each edge's carriers at 300 K", "program": "The DFT code and BoltzTraP2 26.3.1", "known_error": "In our tests against HSE06 with spin–orbit coupling, r²SCAN's mean masses were 8% off for the electrons of 12 semiconductors and 13% off for the holes of nine, which were mostly too light."}, "notes": ["A carrier's mass is the harmonic mean over directions.", "The distance to the next band is the least at one k-point, among the states within 0.1 eV of the edge.", "Coordinates of k are in the reciprocal axes of the conventional cell."], "caution": "The crystal's structure or ground state is in some doubt; see the notes after the results.", "structure": {"cell": {"a": 7.468, "b": 10.514, "c": 10.62, "alpha": 114.59, "beta": 98.94, "gamma": 91.23}, "sites": [["Sr", "2i", 0.0909, 0.2259, 0.0886], ["Sr", "2i", 0.2198, 0.0054, 0.3857], ["Sr", "2i", 0.2267, 0.4062, 0.8431], ["Sr", "2i", 0.3489, 0.5915, 0.3454], ["Sr", "2i", 0.3738, 0.8488, 0.7693], ["Mo", "2i", 0.0757, 0.3656, 0.4772], ["Mo", "2i", 0.3861, 0.7827, 0.0939], ["P", "2i", 0.0792, 0.8071, 0.4983], ["P", "2i", 0.101, 0.5738, 0.6852], ["P", "2i", 0.141, 0.6609, 0.1094], ["P", "2i", 0.2646, 0.9652, 0.0575], ["P", "2i", 0.3409, 0.303, 0.4008], ["P", "2i", 0.421, 0.1331, 0.6963], ["P", "2i", 0.4666, 0.3535, 0.0841]], "relaxed_in": "r²SCAN+rVV10", "starting_structure": "a calculated one from the Alexandria database"}, "values": {"electron_mass_mₑ": 1.2, "electron_masses_by_direction_mₑ": {"at 16° from the normal to the ac plane": 0.85, "at 17° from c": 1.1, "at 8° from the normal to the bc plane": 2.1}, "electron_density_of_states_mass_mₑ": 1.6, "effective_density_of_conduction_states_at_300_K_per_cm3": 5e+19, "conduction_bottom_at": "zone-boundary point k = (0.5, 0, −0.5)", "distance_to_the_next_conduction_band_eV": 0.12, "hole_mass_mₑ": 2.5, "hole_masses_by_direction_mₑ": {"at 24° from [111]": 1.8, "at 13° from b": 2.8, "at 19° from [1−1−1]": 3.5}, "hole_density_of_states_mass_mₑ": 2.4, "effective_density_of_valence_states_at_300_K_per_cm3": 9.3e+19, "valence_top_at": "zone-boundary point k = (0, 0.5, 0)", "distance_to_the_next_valence_band_eV": 0.15}, "ground_state": {"method": "r²SCAN+rVV10", "program": "dft", "energy_above_hull_meV_per_atom": 99, "magnetic_order": "none"}, "notes_on_the_results": {"notes": ["The remaining notes are on the crystal's structure and ground state.", "At its size, the gap in r²SCAN+rVV10 is typically 20 to 40% too narrow, by our tests, and can be under half the real one."]}, "run_times": {"this_property": ["r²SCAN+rVV10 single point with band energies, 5 runs (28 atoms, 36 k-points): from 45 s (bands at 42 k-points) to 5.3 min (bands at 283 k-points) on 16 vCPUs, summing to 13 min.", "BoltzTraP2, band interpolation and Boltzmann transport (28 atoms, 9 bands, 561 irreducible k-points): 5 s on 4 vCPUs (Intel Xeon).", "Together these used 3.4 vCPU-hours."]}}